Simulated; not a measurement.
{"formula": "InGeTe3", "space_group": "R-3", "property": "point defect", "of": {"defect": "interstitial H"}, "method": {"name": "HSE06 supercell at one k-point, with the atoms held where r²SCAN+rVV10 left them after a search in PBEsol, and corrected for its size", "program": "VASP 6.6.1, with our DFT code for the band gap and the permittivities, and pydefect 0.10.1 for the correction", "known_error": "Hydrogen's levels were 0.09 eV from measured ones on average in eight semiconductors."}, "notes": ["Charges from +1 to −1 were calculated, in a supercell of 50 atoms whose images lie 10.9 Å apart. There, at one mean-value k-point, away from Γ, VASP relaxed twelve defect structures with PBEsol, and then, with r²SCAN+rVV10, the best at each charge that the defect held. A relaxation stops, often at its first step in the second functional, once it is predicted to gain under 4 meV more in the first or 8 meV in the second, and that gain is counted. One that runs out of steps may have up to 50 meV left. The size correction (after Kumagai and Oba) uses a static permittivity of 10 to 22 by axis.", "Only its likeliest places were calculated, so a lower one may have been missed. Only the nearest neighbours are listed, so longer bonds may be left out.", "The remaining notes are on the crystal's structure and ground state.", "Without spin–orbit coupling, a narrow gap in r²SCAN+rVV10 of a compound of Sb, Te, Hg or Tl can be too wide as well as too narrow.", "With spin–orbit coupling a gap in r²SCAN+rVV10 is usually too narrow, so it needn't be nearer the real one than the gap without."], "values": {"host_band_gap_eV": 1.15, "stable_charges": [1, -1], "transition_levels": [{"charges": "+1/-1", "above_valence_band_eV": 0.96, "below_conduction_band_eV": 0.19}]}, "structure": {"cell": {"a": 7.144, "c": 21.591}, "sites": [["In", "6c", 0, 0, 0.1664], ["Ge", "6c", 0, 0, 0.4442], ["Te", "18f", 0.0012, 0.348, 0.4119]], "relaxed_in": "r²SCAN+rVV10", "starting_structure": "a calculated one from the Open Quantum Materials Database"}, "ground_state": {"method": "r²SCAN+rVV10", "program": "our DFT code", "energy_above_hull_meV_per_atom": 0, "magnetic_order": "none"}, "notes_on_the_results": {"notes": ["VASP then ran HSE06 on three of the defect's structures and on the perfect cell, with the atoms held. Those are the states that were stable in r²SCAN or might become so, and the hybrid hasn't tested any other charge. The valence-band top is the perfect cell's highest level, moved by r²SCAN's step from its k-point to the true top, and the gap of 1.1 eV is HSE06's by our DFT code. These values leave out spin–orbit coupling, which narrows the ground state's gap by 0.16 eV.", "As the Fermi level rises through the gap, the defect's charge goes from +1 to −1. (+1/−1) lies 0.96 eV above the valence-band top and 0.19 eV below the conduction-band bottom. It takes more than one electron at once (negative U), and there the charge 0 lies 0.18 eV higher by a hydrogen-like estimate.", "Counting from the valence-band top, the study from r²SCAN+rVV10's energies, in the same gap, has (+1/−1) at 0.89 eV.", "At a charge of +1, it has 2 Te at 1.87 to 2.03 Å. At a charge of −1, it has 1 Ge at 1.59 Å, and one Ge atom has moved 0.7 Å towards it."]}, "run_times": {"this_property": ["Our DFT code, r²SCAN single point, 2 runs (10 atoms): 7 s (50 k-points) and 13 s (128 k-points) on 4 vCPUs (AMD EPYC).", "Our DFT code, r²SCAN single point with band energies, 2 runs (10 atoms, 81 k-points): 7 s (bands at 60 k-points) and 8 s (bands at 88 k-points) on 16 vCPUs (AMD EPYC).", "Our DFT code, r²SCAN single point with band energies, 5 runs (10 atoms): from 10 s (81 k-points, bands at 7 k-points) to 23 s (81 k-points, bands at 19 k-points) on 4 vCPUs, summing to 69 s.", "Our DFT code, HSE06 single point with band energies (10 atoms, 4×4×4 k-mesh, bands at 3 k-points): 1.7 min on 16 vCPUs (AMD EPYC).", "Our DFT code, r²SCAN DFPT Γ-point phonons, permittivity and Born charges with their ground state (10 atoms, 81 k-points, 9×9×9 k-mesh for the density and further k-points of its own for the field's response): 2.8 min on 16 vCPUs (AMD EPYC).", "pydefect, finite-size charge corrections, 14 runs: 2 to 3 s each on 4 vCPUs (AMD EPYC), summing to 30 s.", "Its runs, timed or not, include those on the perfect crystal, and the semilocal search for the defect's structures."]}}